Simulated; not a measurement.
{"formula": "Ca2Co5C4", "space_group": "Fmmm", "property": "magnetic moments under pressure", "method": {"name": "r²SCAN, from cells of slightly less and more volume with the shape and atoms relaxed, at 0 K", "program": "dft", "known_error": "In our tests of r²SCAN on three strongly magnetic metals, the net moment's fall with pressure was within 12% of the measured one in two of them, but three times too small in YFe₂, and in 29 crystals whose d ln m/d ln V was 1 or more, another meta-GGA found no magnetic order in half, and typically differed by a factor of two in the rest."}, "notes": ["The remaining notes are on the crystal's structure and ground state.", "r²SCAN puts the magnetic metals Cr, Fe and Co too low in energy beside many of their compounds, so one that has been made can seem unstable, most of all where that element is among its competing phases.", "r²SCAN can give a metal moments that are too large, or that the real one lacks, and can choose the wrong order."], "caution": "The crystal's structure or ground state is in some doubt; see the notes after the results.", "values": {"log_moment_slope_with_log_volume": 3.98, "hydrostatic_bulk_modulus_GPa": 179}, "structure": {"cell": {"a": 4.975, "b": 9.499, "c": 9.923}, "sites": [["Ca", "8i", 0, 0, 0.3475], ["Co", "4a", 0, 0, 0], ["Co", "8e", 0.25, 0.25, 0], ["Co", "8f", 0.25, 0.25, 0.25], ["C", "16m", 0, 0.1598, 0.1295]], "relaxed_in": "r²SCAN", "starting_structure": "a calculated one, made by putting other elements into a structure from the Materials Project or the Crystallography Open Database and relaxing it with the learned potential PET-OMat"}, "ground_state": {"method": "r²SCAN", "program": "dft", "energy_above_hull_meV_per_atom": 175, "magnetic_order": "ferrimagnetic", "kind_of_order_is_decided_in_this_method": false}, "notes_on_the_results": {"notes": ["With 2% less and more volume (steps of 0.02 in ln V), and the shape and atoms relaxed, in the same magnetic order, the pressure changes by +3.67 and −3.51 GPa, which is a bulk modulus of 179 GPa. Each 1% of volume changes a by 0.45%, b by 0.31% and c by 0.24%.", "The integral of the spin density's size, which is 0.36 μB per atom, changes by −9.12% when squeezed and by +6.81% when stretched, so d ln m/d ln V is 3.98. The net moment changes by −0.111 and +0.023 μB per formula unit.", "The remaining notes are on the crystal's structure and ground state.", "The magnetic order is undecided, since the lowest states are too close to rank with confidence."]}, "run_times": {"this_property": ["r²SCAN relaxation in a fixed cell, 8 runs (11 atoms, 768 k-points, spin-polarised): from 13 s (2 steps) to 54 s (4 steps) on 16 vCPUs, summing to 4.8 min."]}}